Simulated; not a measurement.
{"formula": "Li3SrVN3", "space_group": "R-3", "property": "refractive index and optical absorption", "method": {"name": "r²SCAN by independent particles, moved to HSE06's gap, without excitons, local fields, phonons or spin–orbit coupling", "program": "dft", "known_error": "In our tests on 54 crystals with direct gaps over 1.2 eV, it missed the refractive index measured below the gap by 3% on average, while Abbe numbers were about a quarter too high, and absorption near the edge was often only half the measured."}, "notes": ["The onsets share the error of HSE06's gap. In our tests on 150 semiconductors to which it gave 1 to 4 eV, HSE06 missed the measured gap by 0.3 eV on average, and was up to about 1 eV too narrow in ionic ones.", "Coordinates of k are in the reciprocal axes of the conventional cell.", "The remaining notes are on the crystal's structure and ground state.", "The gap in r²SCAN is typically 20 to 30% too narrow, by our tests."], "structure": {"cell": {"a": 5.889, "c": 19.245}, "sites": [["Li", "18f", 0.0288, 0.3997, 0.3683], ["Sr", "6c", 0, 0, 0.1606], ["V", "6c", 0, 0, 0.4306], ["N", "18f", 0.0041, 0.2952, 0.5916]], "relaxed_in": "r²SCAN", "starting_structure": "a calculated one from the Open Quantum Materials Database"}, "values": {"refractive_index_at_long_wavelengths": 2.31, "electronic_permittivity": 5.34, "refractive_index_at_589_nm": 2.44, "refractive_index_at_589_nm_by_polarisation": {"across c": 2.46, "along c": 2.39}, "birefringence_at_long_wavelengths": 0.096, "birefringence_at_589_nm": 0.07, "abbe_number": 14, "onset_of_direct_absorption_at_1_per_μm_eV": 3.47, "onset_above_band_gap_eV": 0.0, "onset_of_direct_absorption_at_10_per_μm_eV": 3.56, "direct_absorption_at_589_nm_per_μm": 0, "efficiency_of_an_ideal_solar_cell_0.5_μm_thick_by_direct_absorption_percent": 1.4}, "ground_state": {"method": "r²SCAN", "program": "dft", "energy_above_hull_meV_per_atom": 16, "magnetic_order": "none"}, "notes_on_the_results": {"notes": ["Every transition is moved up by 0.89 eV, which makes the least direct gap 3.47 eV, as in HSE06. That is also its band gap.", "The transition across r²SCAN's least direct gap, at the zone-boundary point k = (0, 0.5, 1), is weak: its Kane energy 2|p|²/m is 0.19 eV, as a mean over polarisations (0.14 across c and 0.29 along c). The first transition at that point whose mean Kane energy is 1 eV or more lies 1.50 eV higher. But absorption is strong just above that gap, so the transition across the least direct gap doesn't describe the edge.", "Up to 10 eV, the mean ε₂, smoothed by 0.1 eV, has peaks of 0.98 at 3.6 eV, 7.4 at 4.3 eV and 9.0 at 5.5 eV."]}, "run_times": {"this_property": ["HSE06 single point with band energies (16 atoms, 4×4×4 k-mesh, bands at 3 k-points): 38 s on 16 vCPUs (Intel Xeon).", "r²SCAN single point with independent-particle optics (16 atoms, 98 k-points, 111 bands, k·p interpolation between the k-points): 77 s on 4 vCPUs (Intel Xeon).", "r²SCAN single point with independent-particle optics (16 atoms, 98 k-points, 1 k-point for the optics, 45 empty bands): 16 s on 4 vCPUs (Intel Xeon).", "Together these used 16 vCPU-minutes."]}}